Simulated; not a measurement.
{"formula": "Cd2PtPuO6", "space_group": "C2/m", "property": "band gap", "method": {"name": "HSE06, without phonons or spin–orbit coupling", "program": "dft", "known_error": "We have no test on such magnets, and in our tests on four magnetic dioxides of actinides HSE06 missed the measured gap by 0.3 eV on average."}, "notes": ["Whether the gap is direct is judged in the zone of the magnetic cell, which is twice as large as the crystal's primitive cell and folds its bands.", "Spin–orbit coupling, which is left out, splits a partly filled f shell, and may change this gap markedly.", "The remaining notes are on the crystal's structure and ground state.", "A partly filled 5f shell has several states in r²SCAN, and a calculation can end in one that is up to 0.1 eV per atom above the lowest, with another gap and another ranking of the magnetic orders.", "r²SCAN puts the filled 5f levels of plutonium too high and the empty ones too low, so the real gap may be much wider than r²SCAN's, as it was by 1.5 to 2 eV in our tests of three dioxides.", "r²SCAN can choose the wrong magnetic order, or give one to a crystal that really has none."], "caution": "The crystal's structure or ground state is in some doubt; see the notes after the results.", "structure": {"cell": {"a": 10.704, "b": 5.639, "c": 4.937, "beta": 113.27}, "sites": [["Cd", "4i", 0.2326, 0, 0.6907], ["Pt", "2a", 0, 0, 0], ["Pu", "2d", 0, 0.5, 0.5], ["O", "4i", 0.3342, 0, 0.1698], ["O", "8j", 0.0955, 0.2342, 0.317]], "relaxed_in": "r²SCAN", "starting_structure": "a calculated one from the Alexandria database"}, "values": {"band_gap_eV": 1.61, "gap_type": "indirect", "least_direct_gap_eV": 1.64, "band_gap_with_spin_orbit_eV": null}, "ground_state": {"method": "r²SCAN", "program": "dft", "energy_above_hull_meV_per_atom": 134, "band_gap_eV": 0.72, "band_gap_with_spin_orbit_eV": 0.61, "magnetic_order": "antiferromagnetic"}, "notes_on_the_results": {"notes": ["HSE06 with spin–orbit coupling isn't set up here for magnets. The change that the coupling makes in r²SCAN would leave a gap of 1.50 eV, but what it does to this partly filled shell there needn't hold in HSE06.", "The remaining notes are on the crystal's structure and ground state.", "The ground state's moments on plutonium are the spins alone, without the orbital moments that spin–orbit coupling brings. The real moments on plutonium, and their order, may be quite different, or they may vanish."]}, "run_times": {"this_property": ["HSE06 single point with band energies, 2 runs (20 atoms, 30 k-points, bands at 6 k-points, spin-polarised): 7.0 to 7.1 min each on 16 vCPUs (Intel Xeon).", "PBEsol+U single point, 6 runs (20 atoms, 15 k-points, spin-polarised): 17 to 24 s each on 4 vCPUs, summing to 2.1 min.", "PBEsol+U search for the lowest filling of the orbitals (20 atoms, 15 k-points, spin-polarised, light settings): 80 s on 4 vCPUs (AMD EPYC).", "Together these used 4.0 vCPU-hours."]}}